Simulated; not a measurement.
{"fragment": "cyclo[C(CH2CH3)CH2CH2CHCH]", "formula": "C7H11", "face": "IrSi(011)", "about": "Part of a network of reactions for the thermal atomic layer deposition of IrSi on itself. The slab was cut from the crystal at rev-vdW-DF2's lattice (a = 5.556, b = 3.295, c = 6.265 Å), and is 7.4 Å thick, with its lowest 50% of atoms held and Si outermost. In rev-vdW-DF2 it had the lowest surface energy, by only 1 to 3%, of 38 endings of 9 low-index faces that aren't polar, each in its smallest cell, at chemical potentials midway between those of the film's equilibria with its two neighbouring solids. In rev-vdW-DF2's tests of this slab with Cl, CO and an adatom, a finer k-mesh than the energies' moved an energy of adsorption by up to 0.03 eV (1.6%), and more held layers by 0.07 eV (4.1%), where the percentages are of those energies' mean size.", "method": "Plane-wave PAW DFT. rev-vdW-DF2 made the structures and vibrations, from starts that learned potentials proposed, and r²SCAN+rVV10, optB88-vdW and RPBE are single points on those structures. optB88-vdW is close kin to rev-vdW-DF2, so their agreement shows little, and RPBE has no dispersion, so it binds large fragments too weakly. A star marks what is adsorbed. Each fragment is alone in its cell on a clean face, where a film that grows is crowded and rough. Energies are electronic, with no zero-point energy unless they say so. The slab is Ir48Si48, with its lowest 48 atoms held, in a cell of 1.57 nm² by 25 Å, with a dipole correction. Its k-mesh is 2×2 shifted for structures and 2×2 shifted for energies, which are extrapolated from a Gaussian smearing of 0.2 eV. Each energy had a search for lower electronic states. rev-vdW-DF2's also tested for a magnet, and the other methods have spin only where it found one. Free molecules and solids were relaxed in rev-vdW-DF2 too, in cells and meshes of their own, and each method has one cutoff for them and the slab. Atoms count as bonded within 1.22 times the sum of their covalent radii plus 0.1 Å, and hollows of different stacking aren't told apart. Wavenumbers are with the slab held still, so by the reduced mass the stretch of a bond to one of its atoms is too low, by up to about half where that atom is much the lighter.", "search": "The learned potential PET-MAD relaxed 112 starts, which were made by docking it at random sites. It then tried 96 changes to the lowest. Another learned potential relaxed 144 more starts. DFT relaxed 4 of the proposed structures.", "known_errors": ["Against 9 binding energies of H, O and small molecules on Ru, Rh and Ir, derived from measurements, the mean absolute error was 0.33 eV (29% of the mean size) in rev-vdW-DF2, 0.49 (43%) in r²SCAN+rVV10, 0.33 (29%) in optB88-vdW and 0.29 (25%) in RPBE. In rev-vdW-DF2, all of them were too strong. RPBE's error is mostly that of NH₃ and two alkanes, which it binds too weakly or not at all. In rev-vdW-DF2, 7 differences between them of over 0.2 eV (0.61 on average) were 25% off, and 100% had the right sign. So rev-vdW-DF2 missed our pass mark (0.2 eV and 25%, with differences under 50% off and 85% right in sign). Trends between faces are barely tested. No measured case had a halogen, a precursor or a large ligand, or was on Mo or a compound.", "A random 75 early fragments were searched again, about three times as hard and from another seed. In rev-vdW-DF2 that found a state over 0.1 eV lower (3% of a mean formation energy) in 6 of them, by at most 0.8 eV. The larger ones among them had had about 50 to 65 starts on PET-MAD, where later ones have 112."], "first_starts_that_became_something_else_on_PET-MAD": {"cyclo[C(CH2CH3)CCHCH2CH2]* + H*": 3, "cyclo[C(CH2CH3)CCH2CH2CH2]*": 1}, "formation_energy_eV": {"reaction": "7 CH4(g) → cyclo[C(CH2CH3)CH2CH2CHCH]* + 8.5 H2(g)", "rev-vdW-DF2": 4.72, "r²SCAN+rVV10": 5.21, "optB88-vdW": 4.78, "RPBE": 7.02, "range": "2.30 eV, 42% of their mean size (0.49 eV without RPBE)", "signs": "agree"}, "in_rev-vdW-DF2": {"bonded": "C to 1 Si (×2); C to 1 Ir", "bonds_to_the_slab_Å": {"C8–Si(s)": [1.92], "C9–Ir(s)": [2.22], "C11–Si(s)": [1.91]}, "own_bonds_Å": {"C1–C5": 1.53, "C5–C8": 1.53, "C8–C9": 1.57, "C9–C11": 1.54, "C11–C13": 1.53, "C8–C16": 1.55, "C13–C16": 1.54}, "bader_charge_e": -1.23, "bader_charges_e": {"C1": 0.02, "C5": 0.05, "C8": -0.59, "C9": -0.12, "C11": -0.61, "C13": 0.04, "C16": 0.03}, "work_function_eV": {"clean": 4.95, "with_it": 4.62}, "d_band_centre_of_the_bonded_atoms_when_clean_eV": -2.08, "largest_move_of_a_slab_atom_Å": 0.2, "poses_and_their_eV_above_it_on_the_structures_mesh": [["C to 1 Si (×2); C to 1 Ir", 0.0], ["C to 1 Si (×2); C to 1 Ir", 0.04], ["C to 1 Si (×2); C to 1 Ir", 0.05]], "structure_Å": "C1 0.00 0.00 3.28; H2 -0.89 0.02 3.93; H3 -0.21 0.66 2.42; H4 0.84 0.44 3.84; C5 0.34 -1.42 2.82; H6 1.29 -1.40 2.26; H7 0.51 -2.07 3.69; C8 -0.74 -2.06 1.93; C9 -0.28 -3.46 1.40; H10 0.76 -3.69 1.70; C11 -1.32 -4.48 1.88; H12 -0.86 -5.45 2.15; C13 -2.07 -3.81 3.04; H14 -3.08 -4.22 3.20; H15 -1.50 -3.95 3.98; C16 -2.09 -2.32 2.65; H17 -2.94 -2.13 1.97; H18 -2.22 -1.66 3.52; Si(s) -0.88 -1.32 0.17; Ir(s) -0.21 -3.51 -0.82; Si(s) -2.15 -4.70 0.18"}, "run_times": ["a search for a fragment's poses with the learned potential PET-MAD (114 atoms): 832 s on 16 vCPUs (Intel Xeon).", "relaxations with a learned potential, and not DFT (114 atoms): 27 s on one shared H100.", "rev-vdW-DF2 relaxation of a slab, 5 runs (96 to 114 atoms): 55 to 280 s each on 16 vCPUs (AMD EPYC, Intel Xeon).", "rev-vdW-DF2 single point on a slab, with a search for lower electronic states, 3 runs (96 to 114 atoms): 29 to 266 s each on 16 vCPUs (AMD EPYC).", "r²SCAN+rVV10 single point on a slab, with a search for lower electronic states, 2 runs (96 to 114 atoms): 116 to 435 s each on 16 vCPUs (AMD EPYC, Intel Xeon).", "optB88-vdW single point on a slab, with a search for lower electronic states, 2 runs (96 to 114 atoms): 31 to 49 s each on 16 vCPUs (AMD EPYC).", "RPBE single point on a slab, with a search for lower electronic states, 2 runs (96 to 114 atoms): 21 to 30 s each on 16 vCPUs (AMD EPYC).", "rev-vdW-DF2 force constants of an adsorbate by finite differences in the DFT code, 3 runs (114 atoms): 614 to 1,277 s each on 16 vCPUs (AMD EPYC, Intel Xeon)."]}